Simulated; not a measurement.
{"material": "perovskite SrHfO₃ with 1 Cd for Sr in 8 formula units, stress-free", "wanted": "its permittivity, soft modes and gap, as a capacitor's dielectric", "series": ["perovskite SrMO₃ with 1 Cd for Sr in 8 formula units, stress-free: M changes", "perovskite SrHfO₃ with 1 M for Sr in 8 formula units, stress-free: M changes", "perovskite AHfO₃ with 1 Cd for A in 8 formula units, stress-free: A changes"], "method": "Plane-wave PAW DFT in VASP 6.6.1 (a patched build, r10), at 0 K and without spin, in a neutral periodic cell, Sr₇CdHf₈O₂₄. It has a cutoff of 600 eV, mostly the GW potentials, a correction for Pulay stress, and 8 k-points, moved a quarter of a step off Γ. The learned potential PET-MAD searched for distortions from 34 shaken starts, and PBEsol relaxed its lowest minimum. Each functional relaxed the atoms and the lattice itself, and went on downhill wherever a vibration at Γ was unstable, alone or with a strain, whose stiffness was taken from the learned potential. So only distortions with this cell's period were tried. Force constants are by central differences: along all 117 directions in PBEsol, and along the soft and polar ones (19 in r²SCAN+rVV10 and 19 in the LDA) in the others, with PBEsol's between the rest. Optical permittivities and Born charges are by perturbation theory, which VASP doesn't have for meta-GGAs. So each permittivity that is labelled r²SCAN+rVV10 has that functional's structure and forces, but PBEsol's optical part and Born charges on that structure. For fields of 1 MV/cm, the atoms are relaxed at fixed strain under the field's forces on their zero-field Born charges, with the symmetry that the field leaves. Gaps are on a finer mesh through Γ. A hybrid's is for the r²SCAN+rVV10 structure, as PBEsol's gap there plus the hybrid's change from it on a coarse mesh. The dielectric-dependent hybrid is PBE0 with its share of exact exchange set to 1 over PBEsol's mean optical permittivity there.", "definitions": "Permittivities are relative and at fixed strain, for one domain with classical ions at 0 K, and have no part from moving walls, hopping defects or carriers. a, b and c are the conventional axes of the ideal perovskite structure, as this cell deforms them. Where it shears them, values along a, b and c are along the three perpendicular directions that lie nearest to them. A mean is a third of the trace. A numerical range is for every force constant being 0.1 eV/Å² stiffer or softer, and a permittivity is given as over a value where a direction that carries a dipole is too flat to resolve. The permittivity between two fields is the change in electric displacement over the change in field, each applied to the relaxed cell. An axis's soft mode is the lowest transverse vibration that gives at least a tenth of the ions' permittivity along it, or else the one that gives most. Where several give about a tenth, a slight change in the forces can change which that is. A negative frequency is an imaginary one. A polar distortion is one that allows a polarisation which the ions on their ideal sites wouldn't, and may be only a dopant's off-centring. Shifts are from the nearest ideal sites, less the anions' mean shift. Their polarisation has no part from the electrons, and includes that of the atoms that move around a dopant or vacancy, which isn't ferroelectricity. Space groups hold within 0.012 Å, and coordinations are Hoppe's effective ones. A cell's framework is the bonds of the cations on Hf's sites, up to 1.3 times each one's mean length. The cell counts as its phase while it keeps most of the ideal framework's bonds, gains few others, and keeps roughly its shape, so it may be tilted, distorted, or rebuilt around a dopant.", "known_errors": ["Against measurements, where the first method is judged by marks that were set beforehand. In these checks alone, a cell with any polar distortion counts as having a 1/ε of 0, since none of the measured crystals is ferroelectric.", "1/ε of zirconates, hafnates, scandates and like perovskites at room temperature, in r²SCAN+rVV10, PBEsol and the LDA: 22 values are off by a mean 10%, 13% and 11%, or with signs −2.5%, −8% and −2.3% (mark 20%). That passes.", "1/ε between undoped oxides or their axes, in r²SCAN+rVV10, PBEsol and the LDA: 20 changes are off by 23%, 24% and 26% of their mean size (mark 50%); the sign is right in 20, 20 and 20 of 20 (mark 80%). That passes. Scored again afterwards, with each polar cell's own permittivity: 20 changes are off by 24%, 26% and 26% of their mean size; the sign is right in 20, 19 and 20 of 20.", "1/ε with doping or alloying, in rutile, perovskites and MgO, where Al in rutile has only a sign, in r²SCAN+rVV10, PBEsol and the LDA: 7 changes are off by 132%, 122% and 136% of their mean size (mark 50%); the sign is right in 8, 5 and 7 of 10 (mark 80%). That misses. Scored again afterwards, with each polar cell's own permittivity: 7 changes are off by 62%, 72% and 63% of their mean size; the sign is right in 8, 6 and 7 of 10.", "The permittivity in a field has no check against measurements for such oxides.", "Undoped oxides' soft modes at room temperature, in r²SCAN+rVV10, PBEsol and the LDA: 11 values are off by a mean 17%, 27% and 15%, or with signs −14%, −27% and −9% (mark 15%). That misses.", "Undoped oxides' lattice constants at room temperature, in r²SCAN+rVV10, PBEsol and the LDA: 12 values are off by a mean 0.2%, 0.3% and 1.2%, or with signs −0.2%, −0.3% and −1.2% (mark 0.5%). That passes.", "Undoped oxides' optical permittivity, which for the first method is PBEsol's on its structure, in r²SCAN+rVV10, PBEsol and the LDA: 7 values are off by a mean 15%, 16% and 15%, or with signs 15%, 16% and 15% (mark 10%). That misses.", "Undoped oxides' gaps, mostly optical ones, in HSE06, the dielectric-dependent hybrid, r²SCAN+rVV10, PBEsol and the LDA: 18 values are off by a mean 8%, 6%, 29%, 42% and 40%, or with signs −2.6%, 3.0%, −29%, −42% and −40% (mark 10%); 11 changes are off by 38%, 20%, 38%, 48% and 43% of their mean size (mark 50%); the sign is right in 10, 11, 10, 9 and 10 of 11 (mark 80%). That passes.", "A ferroelectric cell's permittivity is that of one frozen domain. So a dopant or strain that makes it more polar can lower it here, and yet raise it at room temperature, by bringing the Curie point nearer. No such permittivity has a check against measurements.", "A finer k-mesh moved a soft mode's force constant by up to 0.1 eV/Å² in rutile, anatase and SrTiO₃, which is about 3% of a permittivity of 100, and 30% of one of 1,000. Equivalent axes can differ by as much. Four cases were repeated whole on finer meshes, which moved their gaps by under 1%.", "In the first 63 repeats in Quantum ESPRESSO, with other potentials, PBEsol's 1/ε differed by a median 3%. Soft crystals differed more: KTaO₃'s permittivity was about 330 here and 2,500 there, and BaO's 109 and 75.", "A doped cell is one arrangement, and not an average over them. So the arrangement, and the cell's shape, can decide the sign of a change, and of a trend with the share.", "The learned potential slightly favours polar forms. Of the first 135 cells that were searched again from another seed, two ended lower, by 1 and 4 meV per formula unit. "], "static_permittivity_along_a_b_c": {"r²SCAN+rVV10": [34.2, 35.3, 34.2], "PBEsol": [43.7, 50.1, 43.7], "LDA": [48.1, 54.6, 48.1]}, "mean_static_permittivity": {"r²SCAN+rVV10": 34.6, "PBEsol": 45.9, "LDA": 50.3}, "optical_permittivity_along_a_b_c": {"PBEsol on the r²SCAN+rVV10 structure": [4.5, 4.63, 4.5], "PBEsol": [4.5, 4.63, 4.5], "LDA": [4.51, 4.65, 4.51]}, "along b (the most polarisable axis in PBEsol)": {"static_permittivity's_numerical_range": {"r²SCAN+rVV10": [33.4, 37.7], "PBEsol": [44.7, 58.3], "LDA": [47.4, 66.9]}, "permittivity_between_fields_of_±1_MV_per_cm": {"r²SCAN+rVV10": 35.5, "PBEsol": 48.2, "LDA": 51.3}, "polarisation_gained_in_each_field_uC_per_cm2": {"r²SCAN+rVV10": [3.06, 3.06], "PBEsol": [4.18, 4.18], "LDA": [4.46, 4.46]}, "energy_stored_in_each_field_J_per_cm3": {"r²SCAN+rVV10": [1.54, 1.54], "PBEsol": [2.03, 2.03], "LDA": [2.15, 2.15]}}, "soft_mode_along_a_b_c_per_cm": {"r²SCAN+rVV10": [55, 55, 55], "PBEsol": [44, 42, 44], "LDA": [36, 39, 36]}, "its_share_of_the_ions'_permittivity": {"r²SCAN+rVV10": [0.1, 0.41, 0.1], "PBEsol": [0.18, 0.56, 0.18], "LDA": [0.28, 0.63, 0.28]}, "the_cell's_lowest_and_highest_optical_vibration_per_cm": {"PBEsol": [42, 811]}, "gap_eV": {"r²SCAN+rVV10": 4.63, "PBEsol": 4.02, "LDA": 4.2, "HSE06": 5.7, "dielectric-dependent hybrid": 6.16}, "dielectric-dependent_hybrid's_share_of_exact_exchange": 0.22, "space_group": {"r²SCAN+rVV10": "P-4m2", "PBEsol": "P-4m2", "LDA": "P-4m2"}, "a_b_c_A": {"r²SCAN+rVV10": [4.054, 4.077, 4.054], "PBEsol": [4.051, 4.074, 4.051], "LDA": [4.015, 4.044, 4.015]}, "angles_deg": {"r²SCAN+rVV10": [90.0, 90.0, 90.0], "PBEsol": [90.0, 90.0, 90.0], "LDA": [90.0, 90.0, 90.0]}, "volume_per_formula_unit_A3": {"r²SCAN+rVV10": 67.0, "PBEsol": 66.86, "LDA": 65.18}, "mean_polar_shift_of_Hf_along_a_b_c_A": {"r²SCAN+rVV10": [0.0, 0.0, 0.0], "PBEsol": [0.0, 0.0, 0.0], "LDA": [0.0, 0.0, 0.0]}, "mean_angle_at_the_anions_that_join_octahedra_deg": {"r²SCAN+rVV10": 156.0, "PBEsol": 155.3, "LDA": 154.6}, "what_explains_them_in_r²SCAN+rVV10": {"by_element": {"Sr": {"mean_bond_A": 2.682, "shortest_bond_A": 2.469, "coordination": 8.3, "largest_shift_A": 0.15, "mean_PBEsol_born_charge_along_a_b_c_e": [2.49, 2.61, 2.49]}, "Cd": {"mean_bond_A": 2.308, "shortest_bond_A": 2.301, "coordination": 4.1, "largest_shift_A": 0.0, "mean_PBEsol_born_charge_along_a_b_c_e": [2.33, 2.74, 2.33]}, "Hf": {"mean_bond_A": 2.077, "shortest_bond_A": 2.052, "coordination": 6.0, "largest_shift_A": 0.02, "mean_PBEsol_born_charge_along_a_b_c_e": [5.66, 5.81, 5.66]}, "O": {"largest_shift_A": 0.58, "mean_PBEsol_born_charge_along_a_b_c_e": [-2.71, -2.81, -2.71]}}, "framework's_bonds": {"ideal": 48, "lost": 0, "new": 0}, "valence_edge": {"over_the_mean_potential_at_the_oxygen_cores_eV": 121.55, "elements'_shares": {"O": 0.95}}, "conduction_edge": {"over_the_mean_potential_at_the_oxygen_cores_eV": 126.18, "elements'_shares": {"Cd": 0.43, "O": 0.33, "Hf": 0.16, "Sr": 0.08}}}, "changes": {"from": "perovskite SrHfO₃, stress-free", "1000 over the mean static permittivity": {"r²SCAN+rVV10": -7.5, "PBEsol": -11.5, "LDA": -16.1, "methods_agree_on_the_sign": "yes"}, "the permittivity between fields of ±1 MV/cm along the most polarisable axis": {"r²SCAN+rVV10": 7.4, "PBEsol": 16.8, "LDA": 22.1, "methods_agree_on_the_sign": "yes"}, "the gap, in eV": {"r²SCAN+rVV10": -0.15, "PBEsol": -0.16, "LDA": 0.06, "HSE06": -0.16, "dielectric-dependent hybrid": -0.23, "methods_agree_on_the_sign": "no"}}, "r²SCAN+rVV10_structure": {"cell_A": [[8.108, 0.0, 0.0], [0.0, 8.154, 0.0], [0.0, 0.0, 8.108]], "fractional_positions": {"Sr": "0.0000 0.0129 0.0000; 0.0000 0.5178 0.0000; 0.0000 0.5000 0.5000; 0.5000 0.0000 0.0000; 0.5000 0.9871 0.5000; 0.5000 0.5000 0.0000; 0.5000 0.4822 0.5000", "Cd": "0.0000 0.0000 0.5000", "Hf": "0.2495 0.2476 0.2515; 0.2495 0.2476 0.7485; 0.2485 0.7524 0.2505; 0.2485 0.7524 0.7495; 0.7505 0.2476 0.2515; 0.7505 0.2476 0.7485; 0.7515 0.7524 0.2505; 0.7515 0.7524 0.7495", "O": "0.1983 0.2732 0.0000; 0.0000 0.2043 0.3043; 0.2810 0.0000 0.2190; 0.3030 0.2314 0.5000; 0.0000 0.2043 0.6957; 0.2810 0.0000 0.7810; 0.2926 0.7218 0.0000; 0.0000 0.7686 0.1970; 0.2213 0.5000 0.2787; 0.1957 0.7957 0.5000; 0.0000 0.7686 0.8030; 0.2213 0.5000 0.7213; 0.8017 0.2732 0.0000; 0.5000 0.2782 0.2074; 0.7190 0.0000 0.2190; 0.6970 0.2314 0.5000; 0.5000 0.2782 0.7926; 0.7190 0.0000 0.7810; 0.7074 0.7218 0.0000; 0.5000 0.7268 0.3017; 0.7787 0.5000 0.2787; 0.8043 0.7957 0.5000; 0.5000 0.7268 0.6983; 0.7787 0.5000 0.7213"}}, "run_times": ["a search with the learned potential PET-MAD (40 atoms): 225 s on 16 vCPUs (AMD EPYC).", "PBEsol relaxation in VASP, 2 runs (40 atoms): 184 to 462 s each on 32 vCPUs (AMD EPYC).", "PBEsol forces on displaced atoms in VASP, 3 runs (40 atoms): 1,066 to 1,957 s each on 32 vCPUs (AMD EPYC, Intel Xeon).", "r²SCAN+rVV10 relaxation in VASP (40 atoms): 889 s on 32 vCPUs (AMD EPYC).", "PBEsol permittivity and Born charges by perturbation theory in VASP, 2 runs (40 atoms): 1,384 to 1,978 s each on 32 vCPUs (AMD EPYC).", "r²SCAN+rVV10 forces on displaced atoms in VASP, 3 runs (40 atoms): 790 to 1,196 s each on 32 vCPUs (AMD EPYC).", "r²SCAN+rVV10 relaxation under constant forces in VASP (40 atoms): 1,579 s on 32 vCPUs (AMD EPYC).", "r²SCAN+rVV10 levels on a fine mesh in VASP (40 atoms): 760 s on 32 vCPUs (AMD EPYC).", "PBEsol relaxation under constant forces in VASP (40 atoms): 384 s on 32 vCPUs (AMD EPYC).", "PBEsol levels on a fine mesh in VASP, 2 runs (40 atoms): 408 to 739 s each on 32 vCPUs (AMD EPYC, Intel Xeon).", "LDA relaxation in VASP, 2 runs (40 atoms): 832 to 1,304 s each on 32 vCPUs (AMD EPYC).", "LDA forces on displaced atoms in VASP (40 atoms): 1,137 s on 32 vCPUs (AMD EPYC).", "LDA permittivity and Born charges by perturbation theory in VASP (40 atoms): 1,871 s on 32 vCPUs (AMD EPYC).", "LDA relaxation under constant forces in VASP (40 atoms): 497 s on 32 vCPUs (AMD EPYC).", "LDA levels on a fine mesh in VASP (40 atoms): 817 s on 32 vCPUs (AMD EPYC).", "HSE06 single point in VASP (40 atoms): 1,128 s on 32 vCPUs (Intel Xeon).", "dielectric-dependent hybrid single point in VASP (40 atoms): 1,441 s on 32 vCPUs (AMD EPYC)."]}